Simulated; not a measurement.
{"formula": "Ba2TbOsO6", "space_group": "Fm-3m", "property": "relaxed structure and formation energy", "method": {"name": "r²SCAN", "program": "our DFT code", "known_error": "On compounds of trivalent lanthanides with 4f in the core in our tests, it missed measured volumes by 1.5% and five formation enthalpies by 0.1 eV per atom on average. Its competing phases and elements may have used any of our builds. Put on one zero, their energies agreed within 0.13 meV per atom in nine of ten, but about one magnetic run in fifty ended in another state."}, "notes": ["A learned potential took the relaxation's first steps, and DFT finished it. No distortion of lower symmetry was looked for, except any that an order of spins or orbitals brings, so the crystal may be unstable against one.", "The values with spin–orbit coupling rest on a further run, with no atom moved and the spins started along c. All the others leave it out.", "The hull is built from a list of measured and predicted phases of these elements, in the same method. Most of those were relaxed by a learned potential and then loosely by DFT, which in a few left the potential's cell as it was.", "The formation energy is relative to bcc Ba, hcp Tb (taken without spin, though weak 5d moments would lower that metal by about 20 meV per atom in r²SCAN with 4f frozen), hcp Os and O₂ molecules.", "Our list of phases has no other structure of this formula, so none was compared.", "Tb is calculated as trivalent, with its 4f electrons held in the core, so their moment and levels are left out. Its PAW file is pslibrary's, regenerated with an added f projector that was set by agreement with VASP.", "Holding 4f in the core leaves false steps in formation energy from one lanthanide to the next. In our tests against measurement, and relative to La₂O₃, the sesquioxides in plain r²SCAN are bound too weakly by 0.4 eV for each Pr, 0.25 for Nd and 0.1 for Sm, and too strongly by up to 0.1 for Tb to Er and 0.2 for Tm. Gd's and Lu's, with 4f in the valence, are 0.15 and 0.2 too weak on that scale. The steps are smaller in alloys. The energy above the hull mostly cancels these steps. A frozen 4f shell overstates the lanthanides' contraction. In our r²SCAN tests against measured cells, insulators' volumes were typically 2% too large with Pr or Nd and 1 to 2% too small with Dy to Tm, against 0.5% too large with Y, La or Lu. Tb's filled 4f level can really lie above the anions' bands, and narrow the gap greatly. Tb₂O₃'s measured optical gap is 3.8 eV (quoted by Gillen et al., arXiv:1208.0503), while in our test HSE06 gave 5.1 with Tb's 4f shell frozen.", "Its gap is called direct or indirect in the zone of the magnetic cell, which is twice as large as the crystal's primitive cell and folds its bands.", "Its values with spin–orbit coupling are our DFT code's without it, plus the changes that VASP finds in r²SCAN, since our DFT code can't add it with our PAW files that hold 4f electrons in the core.", "The magnetic orders were compared without spin–orbit coupling, which is strong on Os, and can change which is lowest.", "r²SCAN can choose the wrong magnetic order, or give one to a crystal that really has none."], "caution": "Some of these results are doubtful; see the notes after them.", "values": {"formation_energy_eV_per_atom": -2.772, "energy_above_hull_meV_per_atom": 0, "band_gap_eV": 0.71, "gap_is_direct": false, "least_direct_gap_eV": 0.98, "density_g_per_cm3": 8.08, "volume_Å3_per_atom": 14.79, "magnetic_order_without_4f_moments": "antiferromagnetic", "kind_of_order_is_decided_in_this_method": true, "net_moment_without_4f_moments_μB_per_formula_unit": 0.0, "formation_energy_with_spin_orbit_eV_per_atom": -2.764, "band_gap_with_spin_orbit_eV": 0.71, "dimensions_of_bonding": 3, "is_polar": false, "nearest_neighbours_Å": {"Os–O": 1.96, "Tb–O": 2.23, "Ba–O": 2.97}, "neighbours": {"Ba": "12 O at 2.97 Å [BaO₁₂ cuboctahedron]", "Tb": "6 O at 2.23 Å [TbO₆ octahedron]", "Os": "6 O at 1.96 Å [OsO₆ octahedron]", "O": "1 Os at 1.96 Å, 1 Tb at 2.23 Å and 4 Ba at 2.97 Å"}, "shortest_distances_of_other_pairs_Å": {"Ba–Tb": 3.64, "Ba–Os": 3.64}, "lowest_mixture_of_other_formulas": [{"formula": "Ba2OsO5", "space_group": "Pnma", "share_of_atoms": 0.4, "formation_energy_eV_per_atom": -2.258, "structure_is_by_analogy": true}, {"formula": "Ba5Os2O10", "space_group": "Cc", "share_of_atoms": 0.34, "formation_energy_eV_per_atom": -2.366, "structure_is_by_analogy": true}, {"formula": "Tb2O3", "space_group": "Ia-3", "share_of_atoms": 0.25, "formation_energy_eV_per_atom": -3.871, "structure_is_from": "the Materials Project"}, {"formula": "Os", "share_of_atoms": 0.01}], "energy_above_that_mixture_meV_per_atom": -96}, "structure": {"cell": {"a": 8.395}, "sites": [["Ba", "8c", 0.25, 0.25, 0.25], ["Tb", "4a", 0, 0, 0], ["Os", "4b", 0.5, 0.5, 0.5], ["O", "24e", 0.266, 0, 0]], "relaxed_in": "r²SCAN", "before_relaxation": {"source": "a calculated one from the Open Quantum Materials Database", "space_group": "Fm-3m", "cell": {"a": 8.417}, "sites": [["Ba", "8c", 0.25, 0.25, 0.25], ["Tb", "4a", 0, 0, 0], ["Os", "4b", 0.5, 0.5, 0.5], ["O", "24e", 0.265, 0, 0]]}}, "notes_on_the_results": {"notes": ["Through its 12 O, Ba shares faces with 6 Ba, 4 Tb and 4 Os, and corners with 12 Ba. Through its 6 O, Tb shares faces with 8 Ba, and corners with 6 Os. Through its 6 O, Os shares faces with 8 Ba, and corners with 6 Tb.", "The relaxed crystal is itself among the listed phases, one built by analogy with a form of Ba₂YOsO₆.", "In VASP's r²SCAN, the gap with spin–orbit coupling is 0.77 eV, against 0.77 eV without it.", "Without a U, the gap in r²SCAN of a compound with moments on an open d shell can be several times too narrow."]}, "run_times": {"relaxation_and_ground_state": ["The learned potential PET-OMat, first guess at the structure, which DFT may not use (10 atoms): 7 s on 4 vCPUs (Intel Xeon).", "Our DFT code, r²SCAN single point, 9 runs: from 7 s (10 atoms, 5×5×5 k-mesh, light settings) to 26 s (20 atoms, 64 k-points, spin-polarised, light settings) on 4 vCPUs (Intel Xeon), summing to 2.2 min.", "Our DFT code, r²SCAN single point (20 atoms, 150 k-points, spin-polarised): 11 s on 16 vCPUs (Intel Xeon).", "Our DFT code, r²SCAN relaxation (10 atoms, 5×5×5 k-mesh, spin-polarised, 5 steps): 19 s on 4 vCPUs (Intel Xeon).", "Our DFT code, r²SCAN relaxation (20 atoms, 64 k-points, spin-polarised, 4 steps): 17 s on 16 vCPUs (Intel Xeon).", "Our DFT code, r²SCAN single point with band energies, 2 runs (20 atoms, 150 k-points, spin-polarised): 15 s (bands at 12 k-points) and 39 s (bands at 68 k-points) on 16 vCPUs (Intel Xeon)."]}}